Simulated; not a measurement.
{"formula": "Pt8In2As", "space_group": "P4/mmm", "property": "optical response and colour of a metal", "method": {"name": "r²SCAN", "program": "dft", "known_error": "In our tests on 21 metals, its reflectance near 633 nm missed the measured one by 4 percentage points in the median, but by 19 to 28 in copper, TiN and AuAl₂, and in an earlier test by 38 in VN."}, "notes": ["The spectrum is that of independent particles, without local fields or spin–orbit coupling. The free electrons' damping isn't calculated, but taken as 0.1 eV. The transitions between bands are smeared by 0.1 eV, and their lifetimes, which would smooth peaks and dips, are left out.", "A reflectance is a flat surface's at normal incidence, and the colour is that of its mirror reflection in daylight. They and ε are means over polarisations. The film is free-standing and has that mean ε, and the sunlight is AM1.5G. The sphere is far smaller than the wavelength, and a value for a range is a mean over photon energy.", "The lowest plasmon is taken as the first energy at which ε₁ rises through zero with an ε₂ under 2, or under 5 if that zero is sharp. The strongest peak of energy loss can lie far higher. Over 8 eV ε₁ often grazes zero, so the plasmon can be many eV wide, and another zero could have counted. Its energy hasn't been tested against measurement."], "structure": {"cell": {"a": 4.008, "c": 11.182}, "sites": [["Pt", "2e", 0, 0.5, 0.5], ["Pt", "2g", 0, 0, 0.3206], ["Pt", "4i", 0, 0.5, 0.1373], ["In", "2h", 0.5, 0.5, 0.3194], ["As", "1a", 0, 0, 0]], "relaxed_in": "r²SCAN", "starting_structure": "a calculated one from the Materials Project"}, "values": {"unscreened_plasma_energy_of_free_electrons_eV": 3.19, "least_unscreened_plasma_energy_over_polarisations_eV": 2.94, "polarisation_of_plasmon_and_onset": "across c", "lowest_plasmon_eV": 19.81, "interband_onset_eV": null, "reflectance_percent": {"450 nm": 62, "550 nm": 65, "633 nm": 67, "650 nm": 67}, "permittivity_at_633_nm": {"ε1": -7.7, "ε2": 36}, "interband_ε2": {"0.5 eV": 37, "0.75 eV": 27, "1 eV": 35, "1.25 eV": 39, "1.5 eV": 54, "2 eV": 34, "3 eV": 13, "5 eV": 7.2}, "plasmonic_quality_−ε1/ε2_at_633_nm": 0.22, "colour_CIELAB": {"L*": 85, "a*": 0, "b*": 3, "C*": 3}, "sunlight_absorbed_by_an_opaque_piece_percent": 37, "daylight_through_a_10_nm_film_percent": 14, "width_of_hyperbolic_range_eV": 0.0, "absorption_of_a_small_sphere_in_water_um2_per_um3": {"400 to 700 nm": 12, "700 to 1350 nm": 2.5}, "mean_interband_ε2_from_800_to_2500_nm": 38}, "ground_state": {"method": "r²SCAN", "program": "dft", "energy_above_hull_meV_per_atom": 0, "magnetic_order": "none"}, "notes_on_the_results": {"notes": ["The free electrons' plasma energy is 3.19 eV (3.3 across c and 2.9 along c). The plasmon is given for light polarised across c, where the crystal conducts best. That polarisation's ε₁ first rises through zero at 0.48 eV, but with an ε₂ of 45 that is too damped to count as a plasmon. The lowest zero that is sharp, or has little loss, is the plasmon at 19.81 eV.", "Up to 8 eV, the mean ε₂ of the transitions between bands has a local peak of 54 at 1.5 eV. For light polarised across c, the ε₂ of the transitions between bands is already over 1 at 0.3 eV, the lowest energy that is looked at, so no onset is given. A clear window, in which it stays under 1 just above the plasmon, is looked for only where the plasmon lies under 5 eV.", "At 633 nm, depending on the polarisation, it reflects 68% across c and 64% along c, a contrast of 5 points by the unrounded values.", "The absorption of a small sphere of it in water has no strong, clear peak between 0.5 and 5 eV, but rises to 57 μm² per μm³ by 5 eV. The sphere's plasmon needs ε₁ near −3.5 and a small ε₂.", "From 6.57 eV to 7.17 eV, ε₁ is negative for one polarisation and positive for another, and that is the widest of several such stretches. But to count as hyperbolic it has to be larger in size than ε₂ in both, and no such range is 0.05 eV wide. Within that stretch it comes nearest at 6.88 eV, where ε is −0.45 + 6.2i across c and 0.84 + 6.3i along c."]}, "run_times": {"this_property": ["r²SCAN single point with independent-particle optics (11 atoms, 324 k-points, 94 empty bands): 39 min on 4 vCPUs (AMD EPYC)."]}}